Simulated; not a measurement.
{"formula": "Cu8Ga", "space_group": "I4/mmm", "property": "relaxed structure and formation energy", "method": {"name": "r²SCAN", "program": "dft", "known_error": "On alloys and other crystals with few anions or none in our tests, it missed measured formation enthalpies by 0.05 eV per atom and volumes by 1.5% on average. Its competing phases and elements may have used any of our builds. Put on one zero, their energies agreed within 0.13 meV per atom in nine of ten, but about one magnetic run in fifty ended in another state."}, "notes": ["A learned potential took the relaxation's first steps, and DFT finished it. No distortion of lower symmetry was looked for, except any that an order of spins or orbitals brings, so the crystal may be unstable against one.", "The hull is built from a list of measured and predicted phases of these elements, in the same method. Most of those were relaxed by a learned potential and then loosely by DFT, which in a few left the potential's cell as it was.", "In our tests the cohesive energies of 22 transition metals missed by 0.4 eV per atom on average, and a compound carries its elements' errors in proportion.", "The states at the Fermi level are averaged over about 0.1 eV.", "A label such as Cu1 counts that element's sites, in the structure's order.", "The formation energy is relative to fcc Cu and α-Ga.", "Our list of phases has no other structure of this formula, so none was compared."], "structure": {"cell": {"a": 7.636, "c": 3.628}, "sites": [["Cu", "8h", 0.332, 0.332, 0], ["Cu", "8i", 0.3352, 0, 0], ["Ga", "2a", 0, 0, 0]], "relaxed_in": "r²SCAN", "before_relaxation": {"source": "a calculated one from the Alexandria database", "space_group": "I4/mmm", "cell": {"a": 7.742, "c": 3.676}, "sites": [["Cu", "8h", 0.3321, 0.3321, 0], ["Cu", "8i", 0.3353, 0, 0], ["Ga", "2a", 0, 0, 0]]}}, "values": {"formation_energy_eV_per_atom": -0.045, "energy_above_hull_meV_per_atom": 5, "cohesive_energy_eV_per_atom": 3.82, "band_gap_eV": 0.0, "states_at_fermi_level_per_eV_per_atom": 0.3, "unenhanced_sommerfeld_coefficient_mJ_per_K2_per_mol_of_atoms": 0.72, "density_g_per_cm3": 9.08, "volume_Å3_per_atom": 11.75, "magnetic_order": "none", "dimensions_of_bonding": 3, "is_polar": false, "nearest_neighbours_Å": {"Cu–Cu": 2.52, "Cu–Ga": 2.56}, "neighbours": {"Cu1": "10 Cu at 2.53 to 2.57 Å and 2 Ga at 2.57 Å [cuboctahedron]", "Cu2": "11 Cu (1 at 2.52, 6 at 2.54 and 4 at 2.56 Å) and 1 Ga at 2.56 Å [cuboctahedron]", "Ga": "12 Cu (4 at 2.56 and 8 at 2.57 Å) [cuboctahedron]"}, "shortest_distances_of_other_pairs_Å": {"Ga–Ga": 3.63}, "lowest_mixture_of_other_formulas": [{"formula": "Cu5Ga", "space_group": "P-62m", "share_of_atoms": 0.667, "formation_energy_eV_per_atom": -0.075, "structure_is_by_analogy": true}, {"formula": "Cu", "share_of_atoms": 0.333}], "energy_above_that_mixture_meV_per_atom": 5}, "notes_on_the_results": {"notes": ["The relaxed crystal is itself among the listed phases, one from Alexandria.", "No lower state came from starting with parallel spins."]}, "run_times": {"relaxation_and_ground_state": ["The learned potential PET-MAD, first guess at the structure, which DFT may not use (9 atoms): 12 s on 4 vCPUs (Intel Xeon).", "r²SCAN single point, 5 runs (9 atoms): from 7 s (81 k-points, spin-polarised) to 19 s (320 k-points, spin-polarised, light settings) on 4 vCPUs, summing to 57 s.", "r²SCAN relaxation, 2 runs (9 atoms): 15 s (360 k-points, 6 steps) and 15 s (1,029 k-points, 5 steps) on 4 vCPUs (AMD EPYC).", "r²SCAN single point with band energies (9 atoms, 375 k-points, bands at 229 k-points): 20 s on 4 vCPUs (AMD EPYC 9R45).", "Together these used 7.9 vCPU-minutes."]}}